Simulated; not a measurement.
{"formula": "Ba2Zr6BBr17", "space_group": "I4/m", "property": "relaxed structure and formation energy", "method": {"name": "r²SCAN+rVV10", "program": "dft"}, "notes": ["A learned potential took the relaxation's first steps, and DFT finished it. No distortion of lower symmetry was looked for, except any that an order of spins or orbitals brings, so the crystal may be unstable against one.", "The hull is built from a list of measured and predicted phases of these elements, in the same method. Most of those were relaxed by a learned potential and then loosely by DFT, which in a few left the potential's cell as it was.", "In our tests the cohesive energies of 22 transition metals missed by 0.4 eV per atom on average, and a compound carries its elements' errors in proportion.", "A label such as Zr1 counts that element's sites, in the structure's order.", "Our list of phases has no other structure of this formula, so none was compared.", "The gap of a halide in r²SCAN+rVV10 is typically 25 to 35% too narrow, by our tests."], "values": {"formation_energy_eV_per_atom": -1.825, "energy_above_hull_meV_per_atom": 0, "cohesive_energy_eV_per_atom": 4.59, "band_gap_eV": 1.12, "gap_is_direct": false, "least_direct_gap_eV": 1.16, "density_g_per_cm3": 4.89, "volume_Å3_per_atom": 28.63, "magnetic_order": "none", "dimensions_of_bonding": 3, "is_polar": false, "nearest_neighbours_Å": {"Zr–B": 2.33, "Zr–Br": 2.68, "Ba–Br": 3.31}, "neighbours": {"Ba": "12 Br (4 at 3.31, 4 at 3.65 and 4 at 3.94 Å) [distorted BaBr₁₂ cuboctahedron]", "Zr1 and Zr2": "1 B at 2.33 to 2.35 Å, 5 Br at 2.68 to 2.86 Å and 4 Zr at 3.29 to 3.30 Å [ZrBBr₅ octahedron, angles 80 to 98°]", "B": "6 Zr (4 at 2.33 and 2 at 2.35 Å)", "Br1": "2 Zr at 2.83 Å (180° apart)", "Br2": "1 Zr at 2.86 Å and 2 Ba at 3.31 Å", "Br3": "2 Zr at 2.69 and 2.70 Å (75° apart) and 2 Ba at 3.94 Å", "Br4": "2 Zr at 2.68 and 2.70 Å (76° apart) and 1 Ba at 3.65 Å"}, "lowest_mixture_of_other_formulas": [{"formula": "Zr6BBr14", "space_group": "Cmce", "share_of_atoms": 0.404, "formation_energy_eV_per_atom": -1.604, "structure_is_by_analogy": true}, {"formula": "Zr6BBr12", "space_group": "R-3", "share_of_atoms": 0.365, "formation_energy_eV_per_atom": -1.568, "structure_is_by_analogy": true}, {"formula": "BaBr2", "space_group": "Pnma", "share_of_atoms": 0.231, "formation_energy_eV_per_atom": -2.556, "structure_is_from": "the Materials Project"}], "energy_above_that_mixture_meV_per_atom": -14}, "structure": {"cell": {"a": 11.995, "c": 10.345}, "sites": [["Ba", "4d", 0, 0.5, 0.25], ["Zr", "4e", 0, 0, 0.2267], ["Zr", "8h", 0.0696, 0.1811, 0], ["B", "2a", 0, 0, 0], ["Br", "2b", 0, 0, 0.5], ["Br", "8h", 0.1449, 0.4074, 0], ["Br", "8h", 0.1274, 0.712, 0], ["Br", "16i", 0.0839, 0.2075, 0.257]], "relaxed_in": "r²SCAN+rVV10", "before_relaxation": {"source": "a guess, made by putting other elements into another crystal's structure, and relaxing or resizing it with learned potentials", "space_group": "I4/m", "cell": {"a": 12.325, "c": 10.435}, "sites": [["Ba", "4d", 0, 0.5, 0.25], ["Zr", "4e", 0, 0, 0.2256], ["Zr", "8h", 0.0588, 0.18, 0], ["B", "2a", 0, 0, 0], ["Br", "2b", 0, 0, 0.5], ["Br", "8h", 0.1281, 0.4044, 0], ["Br", "8h", 0.1382, 0.7256, 0], ["Br", "16i", 0.0689, 0.2073, 0.2556]]}}, "notes_on_the_results": {"notes": ["Through its 12 Br, Ba shares faces with 2 Ba and 4 Zr, and corners with 8 Zr. Through its 5 Br, Zr1 shares corners with 4 Ba and 5 Zr (Zr–Br–Zr 76 to 180°). Through its 5 Br, Zr2 shares faces with 2 Ba, and corners with 2 Ba and 4 Zr (Zr–Br–Zr 75 to 76°). That count leaves out B.", "The formation energy is relative to bcc Ba, ω-Zr (lower in r²SCAN+rVV10 than its usual form), α-rhombohedral B and solid Br₂.", "No lower state came from starting with parallel or opposed spins.", "The band gap is indirect, from a point near k = (0.03, 0.04, 0.42) to the zone-boundary point k = (1, 0, 0). The least direct gap lies at a point near k = (0, 0, 0.51). Here k is in the reciprocal axes of the conventional cell."], "on_the_method": {"known_error": "On compounds with a large volume per atom in our tests, it missed measured formation enthalpies by 0.06 eV per atom and volumes by 1.7% on average. Its competing phases and elements may have used any of our builds. Put on one zero, their energies agreed within 0.13 meV per atom in nine of ten, but about one magnetic run in fifty ended in another state."}}, "run_times": {"relaxation_and_ground_state": ["The learned potential PET-MAD, first guess at the structure, which DFT may not use (26 atoms): 13 s on 4 vCPUs (AMD EPYC).", "r²SCAN+rVV10 single point, 3 runs (26 atoms): from 11 s (2×2×2 k-mesh, spin-polarised, light settings) to 14 s (3×3×3 k-mesh, spin-polarised) on 16 vCPUs (Intel Xeon), summing to 38 s.", "r²SCAN+rVV10 single point (26 atoms, 2×2×2 k-mesh, light settings): 20 s on 4 vCPUs (Intel Xeon).", "r²SCAN+rVV10 relaxation (26 atoms, 3×3×3 k-mesh, 6 steps): 28 s on 16 vCPUs (Intel Xeon).", "r²SCAN+rVV10 single point with band energies, 3 runs (26 atoms, 3×3×3 k-mesh): from 18 s (bands at 17 k-points) to 21 s (bands at 35 k-points) on 16 vCPUs (Intel Xeon), summing to 58 s.", "Together these used 35 vCPU-minutes."]}}